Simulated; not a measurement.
{"formula": "Ba2CuReO6", "space_group": "R-3m", "property": "effective masses", "method": {"name": "r²SCAN without spin–orbit coupling or phonons, as the bare bands' conductivity masses, averaged over each edge's carriers at 300 K", "program": "The DFT code and BoltzTraP2 26.3.1"}, "notes": ["A carrier's mass is the harmonic mean over directions.", "The distance to the next band is the least at one k-point, among the states within 0.1 eV of the edge.", "Spin–orbit coupling on its heavy atoms can change the masses markedly.", "Coordinates of k are in the reciprocal axes of the conventional cell.", "The remaining notes are on the crystal's structure and ground state.", "r²SCAN binds monovalent Cu in oxides too weakly against divalent Cu and the metal, by about 0.1 eV for each Cu atom in our test against measurement. So it makes Cu₂O unstable against CuO and Cu, though the real one is stable.", "r²SCAN puts Cu's and Ag's filled d levels too high, so such a compound's gap is typically 0.8 to 1.5 eV too narrow, and can close."], "caution": "Some of these results are doubtful; see the notes after them.", "values": {"electron_mass_mₑ": 1.8, "electron_masses_by_direction_mₑ": {"in the ab plane": 1.5, "along c": 3.4}, "electron_density_of_states_mass_mₑ": 3.9, "effective_density_of_conduction_states_at_300_K_per_cm3": 1.9e+20, "conduction_bottom_at": "zone-boundary point k = (0, 0.5, 1)", "distance_to_the_next_conduction_band_eV": 0.1, "hole_mass_mₑ": 2.4, "hole_masses_by_direction_mₑ": {"in the ab plane": 1.8, "along c": 6.3}, "hole_density_of_states_mass_mₑ": 6.9, "effective_density_of_valence_states_at_300_K_per_cm3": 4.5e+20, "valence_top_at": "Γ", "distance_to_the_next_valence_band_eV": 0.0}, "structure": {"cell": {"a": 5.829, "c": 28.408}, "sites": [["Ba", "6c", 0, 0, 0.1273], ["Ba", "6c", 0, 0, 0.2792], ["Cu", "6c", 0, 0, 0.394], ["Re", "3a", 0, 0, 0], ["Re", "3b", 0, 0, 0.5], ["O", "18h", 0.1512, 0.8488, 0.0391], ["O", "18h", 0.1534, 0.8466, 0.462]], "relaxed_in": "r²SCAN", "starting_structure": "a calculated one from the Alexandria database"}, "ground_state": {"method": "r²SCAN", "program": "dft", "energy_above_hull_meV_per_atom": 26, "magnetic_order": "none"}, "notes_on_the_results": {"notes": ["Two bands meet at the valence top, to within 5 meV.", "HSE06 puts the conduction bottom at Γ, so the electrons' masses may differ from these.", "The gap of these bands, 0.81 eV, is well under HSE06's with spin–orbit coupling, 1.55, so their edges may be other states than the real ones, or have other shapes."], "on_the_method": {"known_error": "These bands' gap is far from HSE06's, which our tests don't cover, and a light band's mass can then be off by a factor of two or more."}}, "run_times": {"this_property": ["r²SCAN single point with band energies, 5 runs (20 atoms, 108 k-points): from 12 s (bands at 28 k-points) to 51 s (bands at 320 k-points) on 16 vCPUs, summing to 2.0 min.", "BoltzTraP2, band interpolation and Boltzmann transport (20 atoms, 8 bands, 433 irreducible k-points): 6 s on 4 vCPUs (AMD EPYC).", "Together these used 33 vCPU-minutes."]}}